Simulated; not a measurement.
{"film": "CoSi2", "face": "CoSi₂(110)", "precursor": "Co(iPr-dad)2", "co_reactants": ["SiH3N(CH3)2"], "abbreviations": {"iPr-dad": "1,4-diisopropyl-1,4-diazabutadiene, C8H16N2"}, "about": "A calculated cycle of thermal atomic layer deposition (ALD), in growth on one face of the film itself, so it says nothing of nucleation on another material. Its values are calculated, and use a measurement only where they say so. The precursor and the process may never have been tried, and volatility wasn't calculated. * marks an adsorbed species, (g) a gas and (s) a solid. Formulas show which atoms are joined, and no multiple bonds.", "caveat": "In rev-vdW-DF2's tests of this slab with Cl, CO and an adatom, a finer k-mesh than the energies' moved an energy of adsorption by up to 0.03 eV (1.8%), a wider cell (where the site was the same) by 0.02 eV (1.3%), and more held layers by 0.03 eV (1.8%), where the percentages are of those energies' mean size.", "series": ["Thermal ALD on CoSi₂(110) with SiH3N(CH3)2, in which the metal's precursor changes", "Thermal ALD on CoSi₂(110) from Co(iPr-dad)2, in which the co-reactant changes", "Thermal ALD from Co(iPr-dad)2 and SiH3N(CH3)2, in which the film or its face changes"], "conditions": "Co(iPr-dad)2 at 10 Pa for 2 s, then SiH3N(CH3)2 at 100 Pa for 10 s, each followed by 5 s in vacuum.", "method": {"slab": "The slab was cut from the crystal at rev-vdW-DF2's lattice (a = 5.349 Å), and is 7.6 Å thick, with its lowest 60% of atoms held and Co and Si outermost. In rev-vdW-DF2 its surface energy is 16% above that of the lowest face that was tried, (111), at chemical potentials midway between those of the film's equilibria with its two neighbouring solids.", "dft": "Plane-wave PAW DFT in our DFT code. Each adsorbed fragment and each step was calculated alone on a slab about 11 to 14 Å wide. Learned potentials proposed poses and paths, and rev-vdW-DF2 gave the structures and the adsorbates' harmonic vibrations. r²SCAN+rVV10, optB88-vdW and RPBE are single points on those. optB88-vdW is close kin to rev-vdW-DF2, so their agreement shows little. RPBE has no dispersion, and can leave a molecule unbound on those structures, which acts as a false barrier to its landing, so its kinetics means little for bulky precursors.", "network": "The steps were listed by rule: the loss of each ligand, the scissions of small fragments, chosen transfers of H and of ligands, and the ways to volatile products. A step outside that list may be faster. A metal complex or silane that any of our cycles doses is taken only in the pose in which it lands, even where a step makes it on the face. Some have a form that is lower by 0.2 to about 2 eV, so such a step can be far too slow. A larger ligand breaks down only by the one or two routes that a rough search with the learned potential PET-MAD found easiest, and takes H in one order. That choice matters: for one Ru precursor, adding other cycles' carbon fragments cut the growth 7 to 600 times, and the precursor's own deposition thousands of times.", "rates": "Harmonic transition-state theory, on the adsorbates' own modes less a saddle's lowest, with those under 50 cm⁻¹ raised to that, and ideal gases with their full entropy. There's no tunnelling, and equivalent paths count once. Diffusion and a molecule's landing in its adsorbed state are assumed to have no barrier. An atom joins or leaves a solid, with no barrier, as a bare adatom. On a flat face a lone one usually lies well above the solid, so the last ligand may leave more easily at a real step or island. A metal atom can also do so with one of the face's O, as at a kink, and in a further run with one halogen. Either can give etching, which may or may not be real. Where DFT's layers of a compound film's own elements, or of Al or Zn, gather into islands, atoms also pass straight between those and the solids, which can speed etching as well as growth, though a step's values are a lone adatom's. Other atoms first have to leave theirs.", "simulation": "Our own mean-field rate equations, with 15 sites a nm² and nothing fitted to measurements, ran from the clean face for up to 100 cycles. Residues can go on building up for thousands, so even a growth that isn't marked as still changing may later fall, or stop. By-products never return, one with a metal, Si or B but no C or H leaves no faster than its vapour pressure in that functional allows (where it isn't also a reactant, and the calculated solids and 100 Pa of O2 can make it up; RPBE's is often many powers of ten above the others', and can give false etching), and the face keeps its structure. In a cycle, residues stay on top and block the face, and a solid that their chemical potentials favour is only noted. The precursor was also run by itself, on the steps that all its cycles on this face share, and once more with its metal's carbides, nitrides, oxides and phosphides free to grow and one atomic layer of the film within reach. Any carbon of its own can also become graphite, with no barrier, in a third such run, and in no other. In those three its own O, and its N except on a nitride, are crowded as its other fragments are. No other solid has a surface of its own, so the model can miss the growth of an oxide that ends a real window. The cycles ended sooner only where they repeated exactly, or were very slow to integrate. Any others are marked as still changing if their deposit varied by over 5% plus 0.005 atoms a nm² in the last 30, unless they swing. A swing's mean can depend on the time steps. The metal and each calculated compound of the film's two elements can grow, with no barrier to nucleation or to mixing, though a bare metal atom reaches a compound only through its pure solid, and one atomic layer of the earlier film can react in each cycle, or in the whole of a reactant's run by itself. Many windows rest on that depth. Si or B that nothing takes up stays adsorbed, so its dose limits itself by assumption. Bare foreign adatoms that are under 1e-20 a site name no solid, unless the face also holds islands of them, or bare carbon chains.", "crowding": "A fragment's binding weakens as in DFT's layers of it, or of one with the same two or more atoms other than H, and steeply beyond the densest, which a small cell can make too sharp for a large ligand. Any other, and NH3, is raised by the layer's spreading pressure times its van der Waals footprint, and if it's volatile by at most its binding. Any attraction in DFT's layers is left out, unless single atoms gather into islands. A gas with a calculated vapour pressure counts as volatile above 1e-4 Pa, a sharp switch that can itself start or stop the growth. Only this cycle's own layers lend their curves, so another cycle on this face may crowd the same fragment differently. A molecule that may lie on top of the layer takes almost no room, so one that evaporates slowly can pile up past a layer. A metal complex's saddle is raised as its reactants are, and any other by the mean of its two sides. There are no hydrogen bonds between unlike species, so NH3 and H2O are hindered too much. In 5678 of our rev-vdW-DF2 calculations of a fragment or a saddle in a layer of another, made after this rule was chosen, the mean rise was 0.52 eV, and 0.80 eV by this rule, whose mean error was 0.50 eV (77% of the rises' mean size). 40% of those layers were of O, CO, Cl or F, and 75% on pure metals. A full layer can jam, since a step's products need their whole size in it, which can give a false lack of growth. Growth can be very sensitive to those sizes: making one residue 7% smaller cut one cycle's a hundredfold, and giving fragments that differ only in H their own sizes, in place of one, moved some onsets by over 200 K, in several functionals alike. The model also assumes that H crowds only H, that bare metal atoms crowd only each other, that a co-reactant's own O, N, halogen, Si, B, Al or Zn species crowd only each other (but for O beside a halide or oxide precursor), and that all the rest crowd each other. In DFT's layers those groups do crowd each other. The assumption stands in for a real layer's defects and for reactions on top of it, so the groups' amounts can add up to more than a real face holds. One further run has a single group. Where a layer was calculated in two cells, and its lone fragment binds more strongly in the wider one than in the narrower, that gain is left out, as is any smaller repulsion."}, "checks_against_measurements": ["This model missed our pass mark against published processes (70% of each outcome right, and temperatures within 50 K, better than guessing their median and 75% in order). So did an earlier version, whose cases guided its changes. It ran at its own doses, on flat faces, and is fitted to no case, but wasn't built blind to any. Growth counted, self-limited or not, at any temperature that the paper tried, unless one foreign solid stayed favoured. The figures are rev-vdW-DF2's. Its new cases are too few for a pass. Of 6 processes that grew the metal, it grew it in 3, but all of those are just old cases with one more dose. In 6 that grew an oxide or a nitride, it grew no metal, but nothing else either. For 7 precursors, its temperatures of decomposition were a mean 219 K from the published ones (42% of the absolute temperature; +162 K with its sign), or 120 K (23%; +40 K) if their carbon can become graphite, against 85 K for guessing their median. Many of the published ones are only upper bounds, and one is disputed. On the old cases, which are no test of the changes, it grew the metal in 19 of the 24 that did (RPBE in 4, and rev-vdW-DF2 in 2 if every adsorbate crowds every other), and wrongly in 3 of the 11 that didn't. It was off by 78 K (16%; +58 K) in 18 lowest reported temperatures of growth, against 47 K for guessing, and by 267 K (50%; +255 K) in 8 of decomposition, or 126 K (24%; +37 K) with graphite, against 86 K. Temperatures outside 50 to 650 °C count as those ends, and without graphite 9 of the 15 precursors didn't decompose below 650 °C. Most of the processes that grew the metal burn the ligands of Ru, Rh or Ir, and none confirms the model's growth from a chloride, or of a silicide or an aluminide.", "The model also missed our pass mark on published processes for Co, Cu, Ni, Pt, W and four nitrides, with no silicide or aluminide among them. They were listed beforehand, but the model was then changed after runs on closely related cycles, and a few weren't calculated. In rev-vdW-DF2 it grew the metal in 13 of 15 that did (7 if every adsorbate crowds every other, and 4 in RPBE), though two of those were only a Cu precursor's own decomposition. The count stayed at 13 until more of nitrogen's steps were added, which made it 14, but that came after these results had been seen, so the gain is no test. It grew the metal in just 2 of 12 more that had been set aside as poorer tests. It grew a conducting nitride in 2 of 10 that did, and only from 450 °C. Of 28 that gave an oxide, another nitride or nothing, it wrongly grew the conductor in 11 (4 with that crowding), and nothing in 14. With O₂ or O₃ as the only co-reactant, all 12 processes of Co, Cu, Ni and W really gave oxides, but it gave the metal in 7. It was off by a mean 122 K (23% of the absolute temperature; +89 K with its sign) in 11 lowest reported temperatures of growth, most of all on the nitrides, against 79 K for guessing their median. In 11 temperatures of decomposition, many only bounds and none on Cu or Ni, it was off by 264 K (51%; +264 K), or 135 K (26%; +84 K) with graphite, against 66 K. Those figures count as 650 °C the 2 that didn't grow below that, and the 7 that didn't decompose (1 with graphite).", "Against the tabulated enthalpies of 26 whole reactions of 12 precursors (halides, carbonyls and RuO₄), for each molecule of precursor, the mean absolute error was 1.57 eV (47% of the mean size) in rev-vdW-DF2, 1.59 (47%) in r²SCAN+rVV10, 1.94 (57%) in optB88-vdW and 1.76 (52%) in RPBE. Every one was too far uphill in every method, so the methods' spread doesn't show this error. VASP repeated three of them in all but RPBE, and was a further 0.05 to 0.36 eV uphill (2% to 13% of the error). In rev-vdW-DF2, 93 differences between them of over 0.3 eV (5.1 on average) were 15% off, and 95% had the right sign. So rev-vdW-DF2 missed our pass mark (0.5 eV and 15%). For 3 that burn two precursors' ligands, the mean absolute error was 5.53 eV (8.9% of the mean size) in rev-vdW-DF2, 4.46 (7.1%) in r²SCAN+rVV10, 5.67 (9.1%) in optB88-vdW and 4.88 (7.8%) in RPBE. So rev-vdW-DF2 missed our pass mark (the same).", "Against 15 barriers of small molecules on Ru, Rh, Ir and NiAl, derived from measurements (three are those of functionals that match molecular beams, one of them RPBE), the mean absolute error was 0.41 eV (46% of the mean size) in rev-vdW-DF2, 0.50 (55%) in r²SCAN+rVV10, 0.35 (39%) in optB88-vdW and 0.16 (18%) in RPBE. On average rev-vdW-DF2 put the 7 from the gas 0.56 eV (77%) too low, the 5 splittings on the surface 0.29 eV (31%) too low and the 3 recombinations 0.28 eV (22%) too high. In rev-vdW-DF2, 29 differences between them of over 0.2 eV (0.87 on average) were 58% off, and 86% had the right sign. So rev-vdW-DF2 missed our pass mark (0.2 eV and 25%, with differences under 50% off and 85% right in sign). RPBE met it. Trends between faces are barely tested. No measured case had a halogen, a precursor or a large ligand, or was on Mo or a silicide.", "Against 9 binding energies of H, O and small molecules on Ru, Rh and Ir, derived from measurements, the mean absolute error was 0.33 eV (29% of the mean size) in rev-vdW-DF2, 0.49 (43%) in r²SCAN+rVV10, 0.33 (29%) in optB88-vdW and 0.29 (25%) in RPBE. In rev-vdW-DF2, all of them were too strong. RPBE's error is mostly that of NH₃ and two alkanes, which it binds too weakly or not at all. In rev-vdW-DF2, 7 differences between them of over 0.2 eV (0.61 on average) were 25% off, and 100% had the right sign. So rev-vdW-DF2 missed our pass mark (0.2 eV and 25%, with differences under 50% off and 85% right in sign). Trends between faces are barely tested. No measured case had a halogen, a precursor or a large ligand, or was on Mo or a compound."], "this_network": {"fragments": 87, "steps": {"with a saddle": 118, "with no saddle on their lowest proposed path": 1, "dropped, since a fragment of theirs falls apart by itself": 1}, "layers": 16}, "how_steps_are_given": "Each functional's list is the reaction energy and the barrier (electronic, in eV), and log10 of the rate constant per second at 200, 300 and 400 °C. All are for the bare face, and count from reactants that lie apart, so crowding changes them. A rate is the constant times each reactant's coverage, and a landing's is for one site at its dose's pressure. The bonds and the prefactor are rev-vdW-DF2's, and the prefactor goes with the electronic barrier at 300 °C. The lists of fastest steps rank only scissions, chosen transfers and desorption, and not additions or most other reverse steps, which may be faster.", "cycle": {"simulation": "rev-vdW-DF2's at 400 °C", "outcome": "no growth of CoSi2, with solid C favoured", "route": "A closed route for one unit of film, which doesn't run at any useful rate. It's pieced together from the commonest steps in any of that simulation's cycles, with a preference for taking up a co-reactant and for ordinary by-products.", "net": {"reaction": "Co(iPr-dad)2(g) + 2 SiH3N(CH3)2(g) → CoSi2(s) + 2 CH3NCH2(g) + 2 CH3CCH(g) + 3 C2H4(g) + 4 HCN(g) + 8 H2(g)", "electronic energy, and free energy at 200, 300 and 400 °C with each gas at 1 bar, in eV": {"rev-vdW-DF2": [14.73, 1.44, -0.89, -3.23], "r²SCAN+rVV10": [16.6, 3.32, 0.99, -1.35], "optB88-vdW": [14.72, 1.43, -0.9, -3.24], "RPBE": [11.52, -1.77, -4.1, -6.44]}, "agreement": "The functionals disagree on the sign at 300 °C, where they differ by up to 5.09 eV, or 296% of its mean size.", "by_other_methods": {"about": "Enthalpy at 298 K, partly from measurement. The gases and the solid's free atoms are in each method, in Gaussians, with rev-vdW-DF2's vibrations. The atoms condense by their elements' measured enthalpies of sublimation (CRC Handbook, 2000), and a compound forms from its elements in rev-vdW-DF2. It has no spin–orbit coupling, whose lowering of a heavy atom would put deposition further downhill. No rate or simulation uses it. Against the tabulated enthalpies of 12 reductions of gaseous halides and oxides by H₂, the mean absolute error was 0.46 eV (20% of the mean size) in ωB97M-V, 0.55 (23%) in ωB97M(2) and 0.35 (15%) in CCSD(T). So ωB97M-V missed our pass mark (0.5 eV and 15%). On the 26 reactions by which the slabs' methods were checked, the mean absolute error was 0.72 eV (21% of the mean size) in ωB97M-V, 0.85 (25%) in ωB97M(2) and 0.32 (9.4%) in CCSD(T). On the 3 that burn ligands, the mean absolute error was 1.68 eV (2.7% of the mean size) in ωB97M-V, 1.68 (2.7%) in ωB97M(2) and 0.32 (2.1%) in CCSD(T) (on the 1 that gave a value). No scored case had Rh or Ir. The double hybrid ωB97M(2) can break down on Ni and Co complexes: it gives 4.0 eV for Ni(CO)4 → Ni + 4 CO, over twice CCSD(T)'s 1.9. No scored case had Co.", "enthalpy_at_25_°C_eV": {"ωB97M-V": 12.56, "ωB97M(2)": 12.49}}}, "doses": [{"dose": "Co(iPr-dad)2", "sum": "Co(iPr-dad)2(g) + 3 C2* + 2 Si* → CoSi2(s) + 2 CH3CCH(g) + 4 HCN(g) + 4 CHCC* + 8 H2(g)", "steps": [{"step": "Co(iPr-dad)2(g) → Co(iPr-dad)2*", "rev-vdW-DF2": [-1.9, 0.0, 3.6, 3.6, 3.6], "r²SCAN+rVV10": [-2.29, 0.0, 3.6, 3.6, 3.6], "optB88-vdW": [-2.06, 0.0, 3.6, 3.6, 3.6], "RPBE": [1.47, 1.47, -23.5, -20.6, -18.5]}, {"step": "Co(iPr-dad)2* → Co(CH3CH(CH3)NCHCNCH(CH3)CH3)(iPr-dad)* + H*", "rev-vdW-DF2": [-1.77, 0.91, 7.1, 8.5, 9.5], "r²SCAN+rVV10": [-1.58, 1.43, 1.6, 4.0, 5.6], "optB88-vdW": [-1.58, 0.98, 6.4, 7.9, 9.0], "RPBE": [-1.65, 0.14, 13.0, 13.1, 13.1], "bonds_at_the_saddle": "C–H 1.54 Å", "log10_prefactor": 16.6}, {"step": "Co(CH3CH(CH3)NCHCNCH(CH3)CH3)(iPr-dad)* → Co(iPr-dad)* + CH3CH(CH3)NCHCNCH(CH3)CH3*", "rev-vdW-DF2": [-2.17, 0.87, 4.5, 5.9, 6.9], "r²SCAN+rVV10": [-2.4, 0.62, 7.2, 8.1, 8.8], "optB88-vdW": [-2.01, 1.01, 3.0, 4.7, 5.9], "RPBE": [-2.37, 1.21, 0.9, 2.9, 4.3], "bonds_at_the_saddle": "Co–N 2.30 Å", "log10_prefactor": 13.6}, {"step": "Co(iPr-dad)* → Co* + iPr-dad*", "note": "Its lowest proposed path had no saddle. Any further barrier is the height of a pose on that path over the lowest one.", "rev-vdW-DF2": [-0.3, 0.5, 8.2, 9.2, 9.9], "r²SCAN+rVV10": [-0.36, 0.62, 6.9, 8.2, 9.0], "optB88-vdW": [-0.29, 0.47, 8.5, 9.4, 10.1], "RPBE": [-0.17, 0.26, 10.8, 11.3, 11.7], "log10_prefactor": 13.6}, {"step": "iPr-dad* → CH3CH(CH3)NCHCNCH(CH3)CH3* + H*", "rev-vdW-DF2": [-0.14, 0.48, 10.1, 10.8, 11.2], "r²SCAN+rVV10": [-0.25, 0.6, 8.9, 9.7, 10.3], "optB88-vdW": [-0.13, 0.55, 9.4, 10.1, 10.7], "RPBE": [-0.34, 0.58, 9.1, 9.9, 10.5], "bonds_at_the_saddle": "C–H 1.71 Å", "log10_prefactor": 15.0}, {"step": "CH3CH(CH3)NCHCNCH(CH3)CH3* → CH3CH(CH3)NCHCNC(CH3)CH3* + H*", "times": "2", "rev-vdW-DF2": [0.36, 1.05, 3.2, 4.8, 6.0], "r²SCAN+rVV10": [0.28, 1.07, 2.9, 4.6, 5.8], "optB88-vdW": [0.42, 1.14, 2.2, 4.0, 5.3], "RPBE": [0.67, 1.29, 0.6, 2.7, 4.2], "bonds_at_the_saddle": "C–H 1.75 Å", "log10_prefactor": 14.0}, {"step": "CH3CH(CH3)NCHCNC(CH3)CH3* → CH3CH(CH2)NCHCNC(CH3)CH3* + H*", "times": "2", "rev-vdW-DF2": [0.2, 0.9, 3.9, 5.3, 6.4], "r²SCAN+rVV10": [0.03, 0.83, 4.6, 6.0, 6.9], "optB88-vdW": [0.23, 1.02, 2.6, 4.3, 5.4], "RPBE": [0.1, 1.06, 2.1, 3.9, 5.1], "bonds_at_the_saddle": "C–H 1.53 Å", "log10_prefactor": 13.3}, {"step": "CH3CH(CH2)NCHCNC(CH3)CH3* → CH3CH(CH)NCHCNC(CH3)CH3* + H*", "times": "2", "rev-vdW-DF2": [0.11, 0.52, 9.0, 9.7, 10.3], "r²SCAN+rVV10": [-0.01, 0.49, 9.4, 10.1, 10.6], "optB88-vdW": [0.17, 0.59, 8.3, 9.1, 9.8], "RPBE": [0.17, 0.52, 9.0, 9.7, 10.3], "bonds_at_the_saddle": "C–H 1.65 Å", "log10_prefactor": 14.3}, {"step": "CH3CH(CH)NCHCNC(CH3)CH3* → CH3C(CH3)NCCHN* + CH3CHCH*", "times": "2", "rev-vdW-DF2": [-0.4, 0.73, 6.2, 7.5, 8.4], "r²SCAN+rVV10": [-0.42, 0.75, 6.0, 7.3, 8.3], "optB88-vdW": [-0.39, 0.73, 6.2, 7.5, 8.4], "RPBE": [-0.58, 0.71, 6.5, 7.7, 8.6], "bonds_at_the_saddle": "C–N 2.01 Å", "log10_prefactor": 13.9}, {"step": "CH3C(CH3)NCCHN* → CH3C(CH2)NCCHN* + H*", "times": "2", "rev-vdW-DF2": [0.33, 1.02, 2.3, 4.0, 5.2], "r²SCAN+rVV10": [0.14, 1.03, 2.3, 3.9, 5.1], "optB88-vdW": [0.42, 1.04, 2.2, 3.9, 5.1], "RPBE": [0.58, 1.33, -0.9, 1.3, 2.9], "bonds_at_the_saddle": "C–H 1.63 Å", "log10_prefactor": 13.0}, {"step": "CH3C(CH2)NCCHN* → CH3C(CH)NCCHN* + H*", "times": "2", "rev-vdW-DF2": [-0.07, 0.33, 10.7, 11.2, 11.5], "r²SCAN+rVV10": [-0.11, 0.33, 10.7, 11.2, 11.5], "optB88-vdW": [-0.07, 0.36, 10.4, 10.9, 11.3], "RPBE": [-0.04, 0.36, 10.4, 10.9, 11.3], "bonds_at_the_saddle": "C–H 1.70 Å", "log10_prefactor": 14.1}, {"step": "CH3C(CH)NCCHN* → CH2C(CH)NCCHN* + H*", "times": "2", "rev-vdW-DF2": [0.41, 0.89, 3.9, 5.3, 6.3], "r²SCAN+rVV10": [0.19, 0.8, 4.9, 6.1, 7.0], "optB88-vdW": [0.47, 1.01, 2.7, 4.3, 5.4], "RPBE": [0.87, 1.25, 0.1, 2.2, 3.6], "bonds_at_the_saddle": "C–H 1.55 Å", "log10_prefactor": 13.2}, {"step": "CH2C(CH)NCCHN* → CH2C(C)NCCHN* + H*", "times": "2", "rev-vdW-DF2": [0.96, 1.51, -0.7, 1.9, 3.7], "r²SCAN+rVV10": [0.94, 1.58, -1.5, 1.2, 3.1], "optB88-vdW": [1.01, 1.55, -1.2, 1.5, 3.3], "RPBE": [1.13, 1.72, -2.9, 0.0, 2.1], "bonds_at_the_saddle": "C–H 1.76 Å", "log10_prefactor": 15.1}, {"step": "CH2C(C)NCCHN* → CHC(C)NCCHN* + H*", "times": "2", "rev-vdW-DF2": [0.22, 0.56, 8.1, 9.0, 9.6], "r²SCAN+rVV10": [0.18, 0.62, 7.5, 8.5, 9.2], "optB88-vdW": [0.23, 0.6, 7.7, 8.6, 9.3], "RPBE": [0.25, 0.61, 7.6, 8.6, 9.3], "bonds_at_the_saddle": "C–H 1.79 Å", "log10_prefactor": 13.9}, {"step": "CHC(C)NCCHN* → CHC(C)N* + CCHN*", "times": "2", "rev-vdW-DF2": [-1.05, 0.82, 5.1, 6.5, 7.5], "r²SCAN+rVV10": [-1.14, 0.89, 4.3, 5.8, 6.9], "optB88-vdW": [-1.17, 0.82, 5.0, 6.5, 7.5], "RPBE": [-1.08, 0.79, 5.4, 6.8, 7.8], "bonds_at_the_saddle": "N–C 1.81 Å", "log10_prefactor": 13.7}, {"step": "CHC(C)N* → CHCC* + N*", "times": "2", "rev-vdW-DF2": [0.85, 1.34, -0.4, 2.1, 3.8], "r²SCAN+rVV10": [0.73, 1.36, -0.6, 1.9, 3.7], "optB88-vdW": [0.8, 1.29, 0.2, 2.6, 4.2], "RPBE": [0.81, 1.36, -0.5, 2.0, 3.7], "bonds_at_the_saddle": "C–N 2.15 Å", "log10_prefactor": 13.9}, {"step": "CH3CHCH* → CH3CCH* + H*", "times": "2", "rev-vdW-DF2": [0.15, 0.77, 5.6, 6.8, 7.7], "r²SCAN+rVV10": [-0.06, 0.69, 6.5, 7.5, 8.3], "optB88-vdW": [0.21, 0.85, 4.8, 6.1, 7.1], "RPBE": [0.28, 0.86, 4.7, 6.0, 7.0], "bonds_at_the_saddle": "C–H 1.42 Å", "log10_prefactor": 13.6}, {"step": "CH3CCH* → CH3CCH(g)", "times": "2", "rev-vdW-DF2": [2.52, 2.52, -8.2, -3.6, -0.5], "r²SCAN+rVV10": [2.87, 2.87, -11.9, -6.7, -3.1], "optB88-vdW": [2.44, 2.44, -7.3, -2.9, 0.1], "RPBE": [1.69, 1.69, 0.7, 3.6, 5.7], "log10_prefactor": 18.5}, {"step": "CCHN* → CHC* + N*", "times": "2", "rev-vdW-DF2": [0.66, 1.08, 2.2, 4.1, 5.5], "r²SCAN+rVV10": [0.46, 0.95, 3.6, 5.3, 6.5], "optB88-vdW": [0.61, 1.05, 2.4, 4.3, 5.7], "RPBE": [0.68, 1.17, 1.2, 3.3, 4.8], "bonds_at_the_saddle": "C–N 2.14 Å", "log10_prefactor": 13.6}, {"step": "CHC* → C2* + H*", "times": "2", "rev-vdW-DF2": [0.43, 1.29, 0.8, 3.1, 4.6], "r²SCAN+rVV10": [0.31, 1.4, -0.4, 2.0, 3.7], "optB88-vdW": [0.41, 1.31, 0.6, 2.9, 4.5], "RPBE": [0.49, 1.3, 0.7, 2.9, 4.5], "bonds_at_the_saddle": "C–H 1.61 Å", "log10_prefactor": 14.4}, {"step": "C2* → 2 C*", "times": "3", "rev-vdW-DF2": [0.64, 1.59, -3.5, -0.6, 1.4], "r²SCAN+rVV10": [0.49, 1.84, -6.2, -2.8, -0.5], "optB88-vdW": [0.66, 1.55, -3.1, -0.3, 1.7], "RPBE": [0.55, 1.69, -4.5, -1.5, 0.7], "bonds_at_the_saddle": "C–C 2.17 Å", "log10_prefactor": 13.3}, {"step": "C* + H* → CH*", "times": "2", "rev-vdW-DF2": [-0.91, 0.87, 4.3, 5.9, 7.0], "r²SCAN+rVV10": [-0.86, 1.02, 2.8, 4.7, 6.0], "optB88-vdW": [-0.91, 0.89, 4.2, 5.8, 6.9], "RPBE": [-0.96, 0.9, 4.0, 5.7, 6.8], "bonds_at_the_saddle": "C–H 1.75 Å", "log10_prefactor": 13.6}, {"step": "C2* + CH* → CHCC*", "times": "2", "rev-vdW-DF2": [-0.5, 1.14, 1.1, 3.2, 4.7], "r²SCAN+rVV10": [-0.31, 1.44, -2.0, 0.6, 2.4], "optB88-vdW": [-0.46, 1.14, 1.2, 3.3, 4.7], "RPBE": [-0.43, 1.18, 0.7, 2.9, 4.4], "bonds_at_the_saddle": "C–C 2.26 Å", "log10_prefactor": 13.3}, {"step": "C* + N* → CN*", "times": "4", "rev-vdW-DF2": [-0.33, 1.0, 2.4, 4.3, 5.5], "r²SCAN+rVV10": [-0.25, 1.32, -1.0, 1.5, 3.2], "optB88-vdW": [-0.24, 1.02, 2.3, 4.1, 5.4], "RPBE": [-0.41, 1.07, 1.7, 3.7, 5.0], "bonds_at_the_saddle": "C–N 2.11 Å", "log10_prefactor": 13.1}, {"step": "CN* + H* → HCN*", "times": "4", "rev-vdW-DF2": [-0.37, 0.52, 7.4, 8.3, 9.0], "r²SCAN+rVV10": [-0.22, 0.87, 3.7, 5.3, 6.4], "optB88-vdW": [-0.38, 0.52, 7.4, 8.3, 9.0], "RPBE": [-0.41, 0.55, 7.1, 8.1, 8.8], "bonds_at_the_saddle": "C–H 1.75 Å", "log10_prefactor": 12.9}, {"step": "HCN* → HCN(g)", "times": "4", "rev-vdW-DF2": [1.46, 1.46, 2.2, 4.8, 6.6], "r²SCAN+rVV10": [1.75, 1.75, -0.9, 2.2, 4.4], "optB88-vdW": [1.39, 1.39, 3.0, 5.4, 7.1], "RPBE": [0.78, 0.78, 9.4, 10.7, 11.7], "log10_prefactor": 17.6}, {"step": "2 H* → H2*", "times": "8", "rev-vdW-DF2": [0.13, 0.34, 10.7, 11.4, 11.8], "r²SCAN+rVV10": [0.29, 0.49, 9.2, 10.1, 10.7], "optB88-vdW": [0.09, 0.34, 10.7, 11.4, 11.8], "RPBE": [0.07, 0.31, 11.1, 11.7, 12.1], "bonds_at_the_saddle": "H–H 1.38 Å", "log10_prefactor": 14.4}, {"step": "H2* → H2(g)", "times": "8", "rev-vdW-DF2": [0.39, 0.39, 11.3, 11.8, 12.2], "r²SCAN+rVV10": [0.52, 0.52, 9.9, 10.7, 11.2], "optB88-vdW": [0.36, 0.36, 11.6, 12.1, 12.4], "RPBE": [0.22, 0.22, 13.0, 13.1, 13.1], "log10_prefactor": 15.3}, {"step": "Co* → Co(s)", "reaction_energy_eV": {"rev-vdW-DF2": 1.18, "r²SCAN+rVV10": 1.08, "optB88-vdW": 1.07, "RPBE": 1.26}}, {"step": "1/2 Co(s) + Si* → 1/2 CoSi2(s)", "times": "2", "reaction_energy_eV": {"rev-vdW-DF2": -0.68, "r²SCAN+rVV10": -0.55, "optB88-vdW": -0.61, "RPBE": -0.56}}]}, {"dose": "SiH3N(CH3)2", "sum": "2 SiH3N(CH3)2(g) + 4 CHCC* → 2 CH3NCH2(g) + 3 C2H4(g) + 3 C2* + 2 Si*", "steps": [{"step": "SiH3N(CH3)2(g) → SiH3N(CH3)2*", "times": "2", "rev-vdW-DF2": [-0.93, 0.0, 5.0, 4.9, 4.9], "r²SCAN+rVV10": [-1.09, 0.0, 5.0, 4.9, 4.9], "optB88-vdW": [-0.97, 0.0, 5.0, 4.9, 4.9], "RPBE": [0.11, 0.11, -2.1, -1.7, -1.3]}, {"step": "SiH3N(CH3)2* → SiH2N(CH3)2* + H*, with no saddle by assumption", "times": "2", "note": "Many starts of SiH3N(CH3)2* fell apart as they relaxed on the learned potential PET-MAD, so the simulation lets it split and rejoin with no saddle, beside any path that has one. DFT didn't test that.", "reaction_energy_eV": {"rev-vdW-DF2": -0.78, "r²SCAN+rVV10": -0.95, "optB88-vdW": -0.68, "RPBE": -0.63}}, {"step": "SiH2N(CH3)2* → SiHN(CH3)2* + H*", "times": "2", "rev-vdW-DF2": [0.04, 0.11, 13.0, 13.1, 13.1], "r²SCAN+rVV10": [-0.06, 0.08, 13.0, 13.1, 13.1], "optB88-vdW": [0.09, 0.15, 13.0, 13.1, 13.1], "RPBE": [-0.33, 0.0, 13.0, 13.1, 13.1], "bonds_at_the_saddle": "Si–H 2.18 Å", "log10_prefactor": 14.0}, {"step": "SiHN(CH3)2* → SiN(CH3)2* + H*", "times": "2", "rev-vdW-DF2": [-0.36, 0.18, 11.6, 11.8, 12.0], "r²SCAN+rVV10": [-0.58, 0.03, 13.0, 13.1, 13.1], "optB88-vdW": [-0.2, 0.25, 10.8, 11.2, 11.5], "RPBE": [-0.34, 0.08, 12.7, 12.8, 12.8], "bonds_at_the_saddle": "Si–H 2.28 Å", "log10_prefactor": 13.5}, {"step": "SiN(CH3)2* → N(CH3)2* + Si*", "times": "2", "rev-vdW-DF2": [0.08, 1.02, 0.7, 2.6, 3.9], "r²SCAN+rVV10": [0.09, 1.17, -0.9, 1.3, 2.8], "optB88-vdW": [-0.02, 0.94, 1.5, 3.3, 4.5], "RPBE": [0.49, 1.4, -3.3, -0.7, 1.1], "bonds_at_the_saddle": "N–Si 2.41 Å", "log10_prefactor": 11.6}, {"step": "N(CH3)2* → CH3NCH2* + H*", "times": "2", "rev-vdW-DF2": [0.29, 1.18, 1.3, 3.3, 4.7], "r²SCAN+rVV10": [0.25, 1.14, 1.8, 3.7, 5.0], "optB88-vdW": [0.23, 1.27, 0.3, 2.5, 4.0], "RPBE": [0.12, 1.19, 1.3, 3.2, 4.6], "bonds_at_the_saddle": "C–H 1.58 Å", "log10_prefactor": 13.7}, {"step": "CH3NCH2* → CH3NCH2(g)", "times": "2", "rev-vdW-DF2": [1.89, 1.89, -1.8, 1.5, 3.9], "r²SCAN+rVV10": [2.09, 2.09, -3.9, -0.2, 2.4], "optB88-vdW": [1.98, 1.98, -2.7, 0.8, 3.2], "RPBE": [1.13, 1.13, 6.4, 8.3, 9.6], "log10_prefactor": 18.2}, {"step": "CHCC* → C2* + CH*", "times": "4", "rev-vdW-DF2": [0.5, 1.64, -4.0, -1.0, 1.1], "r²SCAN+rVV10": [0.31, 1.75, -5.1, -2.0, 0.3], "optB88-vdW": [0.46, 1.6, -3.5, -0.6, 1.4], "RPBE": [0.43, 1.61, -3.6, -0.7, 1.3], "bonds_at_the_saddle": "C–C 2.26 Å", "log10_prefactor": 13.4}, {"step": "C2* → 2 C*", "values": "as above"}, {"step": "C* + H* → CH*", "times": "2", "values": "as above"}, {"step": "CH* + H* → CH2*", "times": "6", "rev-vdW-DF2": [-0.41, 0.88, 4.1, 5.7, 6.9], "r²SCAN+rVV10": [-0.22, 1.2, 0.8, 3.0, 4.6], "optB88-vdW": [-0.49, 0.8, 5.0, 6.5, 7.5], "RPBE": [-0.45, 0.85, 4.4, 6.0, 7.1], "bonds_at_the_saddle": "C–H 1.68 Å", "log10_prefactor": 13.5}, {"step": "2 CH2* → C2H4*", "times": "3", "rev-vdW-DF2": [0.17, 1.46, -2.4, 0.3, 2.2], "r²SCAN+rVV10": [0.33, 1.49, -2.7, 0.0, 2.0], "optB88-vdW": [0.13, 1.56, -3.5, -0.6, 1.5], "RPBE": [0.05, 1.49, -2.7, 0.0, 2.0], "bonds_at_the_saddle": "C–C 2.25 Å", "log10_prefactor": 13.1}, {"step": "C2H4* → C2H4(g)", "times": "3", "rev-vdW-DF2": [1.42, 1.42, 2.6, 5.1, 6.8], "r²SCAN+rVV10": [1.61, 1.61, 0.6, 3.5, 5.4], "optB88-vdW": [1.48, 1.48, 1.9, 4.5, 6.3], "RPBE": [0.85, 0.85, 8.7, 10.1, 11.1], "log10_prefactor": 17.6}]}]}, "competing_reactions": {"fastest_steps_of_each_reactant_and_ligand": {"Co(iPr-dad)2*": [{"step": "Co(iPr-dad)2* → Co(CH3CH(CH3)NCHCNCH(CH3)CH3)(iPr-dad)* + H*", "values": "as above"}, {"step": "Co(iPr-dad)2* → Co(iPr-dad)2(g)", "rev-vdW-DF2": [1.9, 1.9, 4.3, 7.7, 10.0], "r²SCAN+rVV10": [2.29, 2.29, 0.1, 4.2, 7.1], "optB88-vdW": [2.06, 2.06, 2.6, 6.3, 8.8], "RPBE": [-1.47, 0.0, 13.0, 13.1, 13.1], "log10_prefactor": 24.4}, {"step": "Co(iPr-dad)2* → Co(iPr-dad)* + iPr-dad*", "rev-vdW-DF2": [-3.81, 0.89, 5.5, 7.0, 8.2], "r²SCAN+rVV10": [-3.72, 0.59, 8.6, 9.6, 10.4], "optB88-vdW": [-3.46, 0.92, 5.1, 6.8, 7.9], "RPBE": [-3.68, 0.52, 9.4, 10.3, 10.9], "bonds_at_the_saddle": "Co–N 2.42 Å", "log10_prefactor": 14.8}], "SiH3N(CH3)2*": [{"step": "SiH3N(CH3)2* → SiH2N(CH3)2* + H*, with no saddle by assumption", "values": "as above"}, {"step": "SiH3N(CH3)2* → SiH2N(CH3)2* + H*", "note": "Its top is the highest of several saddles.", "rev-vdW-DF2": [-0.78, 0.11, 11.1, 11.3, 11.4], "r²SCAN+rVV10": [-0.95, 0.19, 10.2, 10.5, 10.8], "optB88-vdW": [-0.68, 0.08, 11.4, 11.5, 11.6], "RPBE": [-0.63, 0.07, 11.6, 11.7, 11.7], "bonds_at_the_saddle": "Si–H 1.52 Å", "log10_prefactor": 12.3}, {"step": "SiH3N(CH3)2* → SiH3N(CH3)2(g)", "rev-vdW-DF2": [0.93, 0.93, 9.0, 10.5, 11.5], "r²SCAN+rVV10": [1.09, 1.09, 7.3, 9.1, 10.3], "optB88-vdW": [0.97, 0.97, 8.5, 10.1, 11.2], "RPBE": [-0.11, 0.0, 13.0, 13.1, 13.1], "log10_prefactor": 18.7}], "iPr-dad*": [{"step": "iPr-dad* → CH3CH(CH3)NCHCNCH(CH3)CH3* + H*", "values": "as above"}, {"step": "iPr-dad* → iPr-dad(g)", "rev-vdW-DF2": [2.69, 2.69, -7.6, -2.7, 0.6], "r²SCAN+rVV10": [3.12, 3.12, -12.1, -6.5, -2.6], "optB88-vdW": [2.74, 2.74, -8.0, -3.1, 0.3], "RPBE": [0.35, 0.35, 13.0, 13.1, 13.1], "log10_prefactor": 21.0}]}, "the_precursor_alone": {"about": "One dose and purge of the precursor on the clean face at 400 °C, in rev-vdW-DF2's simulation.", "gases_given_off_less_taken_up_per_nm2": {"H2(g)": 9.2, "Co(iPr-dad)2(g)": -0.72, "HCN(g)": 0.61, "CH3CCH(g)": 0.029}, "left_on_each_nm2": {"Si*": 7.4, "Co*": 3.8, "CHC(C)N*": 2.2, "C2*": 1.1, "CHCHCH*": 0.55, "CHCC*": 0.09}, "one_of_its_routes": "Co(iPr-dad)2(g) → Co* + 4 CHC(C)N* + 14 H2(g) + 2 C2*", "steps": [{"step": "Co(iPr-dad)2(g) → Co(iPr-dad)2*", "values": "as above"}, {"step": "Co(iPr-dad)2* → Co(CH3CH(CH3)NCHCNCH(CH3)CH3)(iPr-dad)* + H*", "values": "as above"}, {"step": "Co(CH3CH(CH3)NCHCNCH(CH3)CH3)(iPr-dad)* → Co(iPr-dad)* + CH3CH(CH3)NCHCNCH(CH3)CH3*", "values": "as above"}, {"step": "Co(iPr-dad)* → Co* + iPr-dad*", "values": "as above"}, {"step": "iPr-dad* → CH3CH(CH3)NCHCNCH(CH3)CH3* + H*", "values": "as above"}, {"step": "CH3CH(CH3)NCHCNCH(CH3)CH3* → CH3CH(CH3)NCHCNC(CH3)CH3* + H*", "times": "2", "values": "as above"}, {"step": "CH3CH(CH3)NCHCNC(CH3)CH3* → CH3CH(CH2)NCHCNC(CH3)CH3* + H*", "times": "2", "values": "as above"}, {"step": "CH3CH(CH2)NCHCNC(CH3)CH3* → CH3CH(CH)NCHCNC(CH3)CH3* + H*", "times": "2", "values": "as above"}, {"step": "CH3CH(CH)NCHCNC(CH3)CH3* → CH3C(CH3)NCCHN* + CH3CHCH*", "times": "2", "values": "as above"}, {"step": "CH3C(CH3)NCCHN* → CH3C(CH2)NCCHN* + H*", "times": "2", "values": "as above"}, {"step": "CH3C(CH2)NCCHN* → CH3C(CH)NCCHN* + H*", "times": "2", "values": "as above"}, {"step": "CH3C(CH)NCCHN* → CH2C(CH)NCCHN* + H*", "times": "2", "values": "as above"}, {"step": "CH2C(CH)NCCHN* → CH2C(C)NCCHN* + H*", "times": "2", "values": "as above"}, {"step": "CH2C(C)NCCHN* → CHC(C)NCCHN* + H*", "times": "2", "values": "as above"}, {"step": "CHC(C)NCCHN* → CHC(C)N* + CCHN*", "times": "2", "values": "as above"}, {"step": "CH3CHCH* → CH3CCH* + H*", "times": "2", "values": "as above"}, {"step": "CH3CCH* → CH3CC* + H*", "times": "2", "rev-vdW-DF2": [0.93, 1.73, -3.1, -0.2, 1.9], "r²SCAN+rVV10": [0.89, 1.82, -4.1, -1.0, 1.2], "optB88-vdW": [0.94, 1.83, -4.2, -1.1, 1.1], "RPBE": [0.95, 1.79, -3.7, -0.7, 1.5], "bonds_at_the_saddle": "C–H 1.59 Å", "log10_prefactor": 15.1}, {"step": "CH3CC* → CH2CC* + H*", "times": "2", "rev-vdW-DF2": [0.35, 1.19, 1.0, 3.0, 4.4], "r²SCAN+rVV10": [0.24, 1.26, 0.3, 2.4, 3.9], "optB88-vdW": [0.32, 1.32, -0.4, 1.8, 3.3], "RPBE": [0.42, 1.41, -1.3, 1.1, 2.7], "bonds_at_the_saddle": "C–H 1.70 Å", "log10_prefactor": 13.4}, {"step": "CH2CC* → CHCC* + H*", "times": "2", "rev-vdW-DF2": [0.01, 0.68, 7.3, 8.4, 9.1], "r²SCAN+rVV10": [-0.14, 0.66, 7.5, 8.5, 9.2], "optB88-vdW": [0.11, 0.8, 6.1, 7.3, 8.2], "RPBE": [0.23, 0.86, 5.4, 6.8, 7.7], "bonds_at_the_saddle": "C–H 1.61 Å", "log10_prefactor": 14.4}, {"step": "CCHN* → CHC* + N*", "times": "2", "values": "as above"}, {"step": "CHCC* + N* → CHC(C)N*", "times": "2", "rev-vdW-DF2": [-0.85, 0.5, 7.3, 8.2, 8.9], "r²SCAN+rVV10": [-0.73, 0.63, 5.9, 7.0, 7.8], "optB88-vdW": [-0.8, 0.48, 7.5, 8.3, 9.0], "RPBE": [-0.81, 0.54, 6.8, 7.8, 8.5], "bonds_at_the_saddle": "C–N 2.15 Å", "log10_prefactor": 12.6}, {"step": "CHC* → C2* + H*", "times": "2", "values": "as above"}, {"step": "2 H* → H2*", "times": "14", "values": "as above"}, {"step": "H2* → H2(g)", "times": "14", "values": "as above"}]}, "by_thermodynamics": {"about": "Each reactant's most favourable overall reaction by itself or with the film, whatever its rate, among the calculated solids and this network's gases, by rev-vdW-DF2's free energy at 300 °C.", "Co(iPr-dad)2": {"reaction": "20 CoSi2(s) + Co(iPr-dad)2(g) → Si3N4(s) + 21 CoSi(s) + 16 SiC(s) + 16 H2(g)", "electronic energy, and free energy at 200, 300 and 400 °C with each gas at 1 bar, in eV": {"rev-vdW-DF2": [-11.23, -21.73, -23.21, -24.68], "r²SCAN+rVV10": [-10.96, -21.47, -22.94, -24.41], "optB88-vdW": [-12.04, -22.54, -24.02, -25.49], "RPBE": [-5.83, -16.33, -17.81, -19.28]}, "agreement": "The functionals agree on the sign at 300 °C, where they differ by up to 6.21 eV, or 28% of its mean size."}, "SiH3N(CH3)2": {"reaction": "7/4 CoSi2(s) + SiH3N(CH3)2(g) → 1/4 Si3N4(s) + 7/4 CoSi(s) + 2 SiC(s) + 9/2 H2(g)", "electronic energy, and free energy at 200, 300 and 400 °C with each gas at 1 bar, in eV": {"rev-vdW-DF2": [-1.85, -4.07, -4.39, -4.71], "r²SCAN+rVV10": [-1.9, -4.12, -4.44, -4.76], "optB88-vdW": [-1.97, -4.19, -4.51, -4.83], "RPBE": [-0.74, -2.96, -3.28, -3.61]}, "agreement": "The functionals agree on the sign at 300 °C, where they differ by up to 1.23 eV, or 30% of its mean size."}}, "decomposition_in_the_gas": {"method": "Single points in Gaussian bases in our DFT code, on PBE0-D3(BJ) structures, for the single steps that a search with the learned potential OrbMol-v2 found likeliest. Saddles have transition-state theory's rates, and bonds that break without one a ceiling, from rejoining at every collision. The rates are for 10 Pa of the vapour in 100 Pa of N2, and are forward ones alone, so less is lost where the products rejoin. Surfaces, chains and routes of several steps aren't counted, and can be far faster. Against 5 measured rates of silanes' and aluminium alkyls' eliminations at high pressure, the rates were off by a mean factor of 18.1 in ωB97M-V, 19.8 in PBE0-D3(BJ) and 86.0 in r²SCAN-D4. As free-energy barriers, in ωB97M-V, 8 differences between them of over 0.2 eV (0.68 on average) were 29% off, and 100% had the right sign. So ωB97M-V missed our pass mark (tenfold, with differences under 50% off and 85% right in sign). No transition metal's rate was checked, nor the slowing at low pressure. These rates aren't in the simulation.", "Co(iPr-dad)2": {"fastest_at_400_°C": "Co(iPr-dad)2 → Co(CH3CH(CH3)NCHCHNCHCH3)(iPr-dad) + CH3", "doubts": ["The total lacks Co(iPr-dad)2 → Co(CH3CH(CH3)NCHCHNH)(iPr-dad) + CH3CHCH2, which has no rate but may be faster."], "log10 of a ceiling on the calculated channels' forward rate per second at 200, 300 and 400 °C": {"ωB97M-V": [-4.6, -0.4, 2.6], "PBE0-D3(BJ)": [-3.8, 0.3, 3.2], "r²SCAN-D4": [-2.3, 1.6, 4.3], "ωB97M(2)": [-4.8, -0.5, 2.5]}}, "SiH3N(CH3)2": {"fastest_at_400_°C": "SiH3N(CH3)2 → SiHN(CH3)2 + H2", "log10 of the calculated channels' forward rate per second at 200, 300 and 400 °C": {"ωB97M-V": [-14.8, -9.8, -6.3], "PBE0-D3(BJ)": [-13.4, -8.7, -5.3], "r²SCAN-D4": [-12.9, -8.3, -4.9], "ωB97M(2)": [-15.8, -10.6, -7.0], "CCSD(T)": [-15.0, -10.0, -6.5]}}}}, "simulated_growth": {"about": "Simulated every 25 °C. Growth is the metal's atoms a nm² in the last cycle, and counts from 0.15. It's unlimited, as in chemical vapour deposition, if it's over 30 or if a dose of the precursor by itself still deposits over a quarter as much after 200 to 1,900 s of it, on the shared steps, which lack any traps or routes that this cycle's add. That deposit may then still be changing, by tenfold or more. What one reactant deposits otherwise is named at about that share, and etching is a net loss of the metal. Such rates assume an endless supply of gas. Self-limited growth needn't be saturated, since the cycle may clear the residues that stop a reactant by itself. A window is where growth is self-limited, the metal's share of the deposit is within 9 at.% of the film's, the precursor doesn't go on depositing with its residues, and no foreign solid is named. One is named only if it's favoured at the end of every dose (in unlimited growth, of the precursor's), among the elements and the incomplete set of compounds, nearly all binary, that were calculated. The face also has to hold over one atom a nm² of each of its foreign elements, even if only in whole ligands, so a solid may be favoured within a window too. Of several, the one that gains most for each of its atoms is named, though another may be more stable. All four functionals put every checked deposition from a halide, a carbonyl or RuO4 too far uphill, by about half of its enthalpy's mean size, so a lack of growth, or etching, may be false even where they agree.", "doubt": "The precursor's carbon has no sink in the model's main runs, so any that stays shuts the face, and limits the growth by assumption. A lack of deposition by the precursor alone, or a window's upper end, is therefore no sign that it's stable. In the other limit, if its carbon can also become graphite with no barrier, which may be too easy, the precursor alone first goes on depositing at 500 °C in rev-vdW-DF2. Only bare C atoms and chains become graphite, so any other fragments can jam the face, and delay that by over 100 K.", "rev-vdW-DF2": {"outcomes": {"50 to 200 °C": "no growth of CoSi2, with solid C favoured", "225 to 250 °C": "no growth of CoSi2, with solid Si3N4 favoured", "275 to 650 °C": "no growth of CoSi2, with solid C favoured"}, "°C": [100, 150, 200, 250, 300, 350, 400], "Co in a cycle": [0, 0, 0, 0, 0, 0, 0], "Si in a cycle": [0.0089, 0, 0, 0, 0, 0, 0], "Co from the precursor alone, with no sink for its carbon": [0, 0, 0, 0, 0, 0, 0], "Co from the precursor alone, if its residues can form solids, and its carbon graphite, with no barrier": [0, 0, 0, 0, 0, 0, 0], "still_changing_in_the_last_cycle": "100 °C", "C left in broken ligands by its first dose": [16, 15, 14, 12, 12, 10, 11], "at_400_°C_where_the_cycles_give_no_growth": {"left_on_each_nm2": {"Si*": 15, "CHC(C)N*": 2.3, "CHCC*": 1.1, "CHCHCH*": 1.1}, "most_limiting_step": "Co(iPr-dad)2* → Co(CH3CH(CH3)NCHCNCH(CH3)CH3)(iPr-dad)* + H*, in the dose and purge of Co(iPr-dad)2. Its barrier on the bare face is 0.91 eV. Made ten times faster both ways, it raises the growth a few cycles later from 8.8e-06 to 5.5e-05, the most of 47 tried that pile up no residue. Over the last 20 of 200 more cycles the mean growth is 0.00011 with that haste, and 6.8e-05 without."}}, "r²SCAN+rVV10": {"outcomes": {"50 °C": "no growth of CoSi2, with solid Si3N4 favoured", "75 to 175 °C": "no growth of CoSi2, with solid C favoured", "200 to 375 °C": "no growth of CoSi2, with solid Si3N4 favoured", "400 to 475 °C": "no growth of CoSi2, with solid C favoured", "500 to 525 °C": "no growth of CoSi2, with solid SiC favoured", "550 to 650 °C": "no growth of CoSi2, with solid C favoured"}, "°C": [100, 150, 200, 250, 300, 350, 400], "Co in a cycle": [0, 0, 0, 0, 0, 0, 0], "Si in a cycle": [0.006, 0, 0, 0, 0, 0, 0], "Co from the precursor alone, with no sink for its carbon": [0, 0, 0, 0, 0, 0, 0], "Co from the precursor alone, if its residues can form solids, and its carbon graphite, with no barrier": [0, 0, 0, 0, 0, 0, 0], "C left in broken ligands by its first dose": [15, 15, 15, 13, 12, 12, 11], "at_400_°C_where_the_cycles_give_no_growth": {"left_on_each_nm2": {"Si*": 15, "CHC(C)N*": 3.4, "CHCHCH*": 0.52, "C2*": 0.48}, "most_limiting_step": "None was confirmed. Making SiH3N(CH3)2* → SiH2N(CH3)2* + H* ten times faster both ways raises the growth a few cycles later from 6.1e-08 to 1.9e-07, the most of 29 tried that pile up no residue, but that gain fades. Over the last 20 of 200 more cycles the mean growth is 9.6e-09 with that haste, and 1.3e-08 without. No other step was followed so long."}}, "optB88-vdW": {"outcomes": {"50 to 175 °C": "no growth of CoSi2, with solid C favoured", "200 to 250 °C": "no growth of CoSi2, with solid Si3N4 favoured", "275 °C": "no growth of CoSi2, with solid C favoured", "300 to 375 °C": "no growth of CoSi2, with solid SiC favoured", "400 to 650 °C": "no growth of CoSi2, with solid C favoured"}, "°C": [100, 150, 200, 250, 300, 350, 400], "Co in a cycle": [0, 0, 0, 0, 0, 0, 0], "Si in a cycle": [0, 0, 0, 0, 0, 0, 0], "Co from the precursor alone, with no sink for its carbon": [0, 0, 0, 0, 0, 0, 0], "Co from the precursor alone, if its residues can form solids, and its carbon graphite, with no barrier": [0, 0, 0, 0, 0, 0, 0.007], "C left in broken ligands by its first dose": [15, 15, 15, 12, 11, 9.9, 11], "at_400_°C_where_the_cycles_give_no_growth": {"left_on_each_nm2": {"Si*": 15, "CHC(C)N*": 2.8, "CHCHCH*": 0.86, "CHCC*": 0.83}, "most_limiting_step": "The face is still slowly filling with N, of which the doses remove less than they bring."}}, "RPBE": {"outcomes": {"50 °C": "no growth of CoSi2", "75 °C": "no growth of CoSi2, with solid SiC favoured", "100 °C": "no growth of CoSi2, with solid Si3N4 favoured", "125 to 425 °C": "no growth of CoSi2, with solid C favoured", "450 to 650 °C": "no growth of CoSi2"}, "°C": [100, 150, 200, 250, 300, 350, 400], "Co in a cycle": [0.045, 0, 0.0072, 0, 0, 0, 0], "Si in a cycle": [0.091, 0, 0.014, 0.0074, 0.006, 0.0057, 0.0056], "Co from the precursor alone, with no sink for its carbon": [0, 0, 0, 0, 0, 0, "etches all within reach"], "Co from the precursor alone, if its residues can form solids, and its carbon graphite, with no barrier": [0, 0, 0, 0, 0, 0, 0], "still_changing_in_the_last_cycle": "75 to 100 and 200 to 250 °C", "C left in broken ligands by its first dose": [0, 0, 0, 0, 0, 0, 0], "at_400_°C_where_the_cycles_give_no_growth": {"left_on_each_nm2": {"Si*": 15, "Co*": 1.9, "C2*": 0.63}, "most_limiting_step": "None was confirmed. Making SiH3N(CH3)2* → SiH2N(CH3)2* + H* ten times faster both ways raises the growth a few cycles later from 0.0026 to 0.016, the most of 14 tried that pile up no residue, but that gain fades. Over the last 20 of 200 more cycles the mean growth is 0.0013 with that haste, and 0.00098 without. No other step was followed so long."}}, "rev-vdW-DF2, if every adsorbate crowds every other": {"50 °C": "no growth of CoSi2", "75 °C": "no growth of CoSi2, with solid Si3N4 favoured", "100 to 175 °C": "no growth of CoSi2, with solid C favoured", "200 to 225 °C": "no growth of CoSi2, with solid Si3N4 favoured", "250 to 325 °C": "no growth of CoSi2, with solid C favoured", "350 to 400 °C": "no growth of CoSi2, with solid SiC favoured", "425 to 650 °C": "no growth of CoSi2, with solid C favoured"}}, "one_simulated_cycle": {"about": "Cycle 100 of rev-vdW-DF2's simulation at 400 °C, on each nm². Only the largest amounts are given.", "doses": [{"dose": "Co(iPr-dad)2", "gases_given_off_less_taken_up": {}, "left_after_its_purge": {"Si*": 15, "CHC(C)N*": 2.3, "CHCC*": 1.1, "CHCHCH*": 1.1, "C2*": 0.057}, "change_in_solids": {}}, {"dose": "SiH3N(CH3)2", "gases_given_off_less_taken_up": {}, "left_after_its_purge": {"Si*": 15, "CHC(C)N*": 2.3, "CHCC*": 1.1, "CHCHCH*": 1.1, "C2*": 0.058}, "change_in_solids": {}}]}, "simulated_window_up_to_400_°C": {"rev-vdW-DF2": "none", "r²SCAN+rVV10": "none", "optB88-vdW": "none", "RPBE": "none", "agreement": "No functional has one.", "rev-vdW-DF2, if every adsorbate crowds every other": "none"}}